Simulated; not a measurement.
{"formula": "Zr4Mo3", "space_group": "P6/mmm", "property": "plasma frequency and Fermi velocity", "method": {"name": "r²SCAN", "program": "The DFT code and BoltzTraP2 26.3.1", "known_error": "In our tests on 28 metals, its plasma frequencies missed the measured ones by 13% in the median and were mostly too high, most of all in the magnets Fe and FeSn, at 1.7 and 2.6 times the measured."}, "notes": ["BoltzTraP2 interpolated the bands from 780 irreducible k-points. The sums over the Fermi surface are at 300 K, without spin–orbit coupling. The plasma frequency is Drude's, unscreened. All electrons are taken to have one mean free path λ, which isn't calculated. Correlations that make electrons heavier are left out."], "values": {"plasma_frequency_eV": 4.17, "rms_fermi_velocity_1e5_m_per_s": 3.69, "resistivity_times_mean_free_path_1e-16_ohm_m2": 11.4, "lowest_plasma_frequency_eV": 3.64, "highest_plasma_frequency_eV": 4.41, "resistivity_times_mean_free_path_along_best_axis_1e-16_ohm_m2": 10.9, "resistivity_times_mean_free_path_along_worst_axis_1e-16_ohm_m2": 12.6}, "structure": {"cell": {"a": 5.23, "c": 5.79}, "sites": [["Zr", "2c", "1/3", "2/3", 0], ["Zr", "2e", 0, 0, 0.2371], ["Mo", "3g", 0.5, 0, 0.5]], "relaxed_in": "r²SCAN", "starting_structure": "a calculated one from the Alexandria database"}, "ground_state": {"method": "r²SCAN", "program": "dft", "energy_above_hull_meV_per_atom": 43, "magnetic_order": "none"}, "notes_on_the_results": {"notes": ["The plasma frequency is 4.41 eV in the ab plane and 3.64 along c, with a root mean square of 4.17. On their own k-mesh, these sums have 0.95 states per eV and atom at the Fermi level.", "The resistivity times λ is 10.9 × 10⁻¹⁶ Ω m² in the ab plane and 12.6 along c, with a harmonic mean of 11.4."]}, "run_times": {"this_property": ["r²SCAN single point with band energies, 2 runs (7 atoms, 448 k-points): 12 s (bands at 60 k-points) and 14 s (bands at 147 k-points) on 4 vCPUs (AMD EPYC).", "r²SCAN single point with band energies, 5 runs (7 atoms, 448 k-points): from 8 s (bands at 324 k-points) to 13 s (bands at 780 k-points) on 16 vCPUs (AMD EPYC), summing to 52 s.", "BoltzTraP2, band interpolation and Boltzmann transport, 4 runs (7 atoms): from 4 s (8 bands, 60 irreducible k-points) to 11 s (7 bands, 780 irreducible k-points) on 4 vCPUs (AMD EPYC), summing to 25 s.", "Together these used 17 vCPU-minutes."]}}